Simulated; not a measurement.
{"formula": "KCaVCl6", "space_group": "P-31c", "property": "orbital make-up of the electronic states", "method": {"name": "r²SCAN+U+rVV10 (U = 1 eV on V), with Löwdin's projections of the states", "program": "our DFT code", "known_error": "In our tests on eleven compounds of Cr to Ni, VASP's U, which acts on other orbitals than our DFT code's, gave the d states 1 to 9 points more of the valence edge, in one made the lowest empty state another band's, and moved the d states' centre up by up to 0.4 eV and the anion's p down by up to 0.6 in the five where those were compared, while another choice of orbitals often changes a share by 10 to 60% of itself."}, "notes": ["Our DFT code projects the states on free atoms' orbitals, made orthogonal by Löwdin's method, and our own script averages over energy, so counts and shares are approximate.", "A shell's centre is the mean energy of the middle 80% of its filled states, over all its element's atoms, and its marks are the means around their 10% and 90% points. Its count includes its share of the bonds, so a formally empty shell has one too.", "Energies are from the valence-band top, and states are counted down to −17 eV. A shell may have gaps between its marks, so its centre is a mean and needn't be a level. Weight in a distant band can pull a mark far out, and the centre too.", "The U lowers the filled states of the shell that it acts on and raises the empty ones, so these figures depend on its size.", "The shares of the highest filled and the lowest empty state are means over any states that are degenerate with them. Those within 0.3 eV can differ, since a flatter band nearby can outweigh that state.", "The rest of the states lies in shells that aren't named, such as most elements' outer s, or in no orbital, as between the atoms. Most metals' empty p shells aren't projected on, so their neighbours' counts and shares take in part of that weight.", "The empty d shell of Ca is projected on for the shares, and not for the counts.", "The d shell of Ca is wide enough to take in part of the neighbours' states, so its weight in the filled states can be too high.", "The remaining notes are on the crystal's structure and ground state.", "In our tests on five chlorides and bromides, the gap in r²SCAN with a U was up to 1.5 eV too narrow.", "r²SCAN+U+rVV10 can choose the wrong magnetic order, or give one to a crystal that really has none."], "caution": "The crystal's structure or ground state is in some doubt; see the notes after the results.", "structure": {"cell": {"a": 6.72, "c": 12.894}, "sites": [["K", "2b", 0, 0, 0], ["Ca", "2c", "1/3", "2/3", 0.25], ["V", "2d", "2/3", "1/3", 0.25], ["Cl", "12i", 0.0361, 0.3828, 0.6418]], "relaxed_in": "r²SCAN+U+rVV10 (U = 1 eV on V)", "starting_structure": "a calculated one from the Alexandria database"}, "values": {"filled_shells": {"K 3p": {"electrons_per_atom": 6.0, "centre_eV": -11.84, "lower_mark_eV": -11.9, "upper_mark_eV": -11.8}, "V 3d": {"electrons_per_atom": 3.3, "centre_eV": -1.81, "lower_mark_eV": -4.5, "upper_mark_eV": -0.1}, "Cl 3p": {"electrons_per_atom": 5.6, "centre_eV": -2.19, "lower_mark_eV": -3.4, "upper_mark_eV": -1.1}}, "shares_within_0.3_eV_of_the_valence_band_top_percent": {"V 3d": 68, "Cl 3p": 30, "Ca 3d": 1, "the rest": 1}, "shares_within_0.3_eV_of_the_conduction_band_bottom_percent": {"V 3d": 86, "Cl 3p": 12, "the rest": 1}, "shares_of_the_highest_filled_state_percent": {"V 3d": 65, "Cl 3p": 34, "Ca 3d": 1, "the rest": 1}, "shares_of_the_lowest_empty_state_percent": {"V 3d": 89, "Cl 3p": 9, "the rest": 2}, "other_spins_edge_below_the_valence_band_top_eV": 1.02, "other_spins_edge_above_the_conduction_band_bottom_eV": 1.22, "top_and_bottom_have_opposite_spins": false}, "ground_state": {"method": "r²SCAN+U+rVV10", "program": "our DFT code", "energy_above_hull_meV_per_atom": 22, "magnetic_order": "ferromagnetic", "kind_of_order_is_decided_in_this_method": false}, "notes_on_the_results": {"notes": ["The highest energy at which K 3p holds most of the states is −11.80 eV, and the next band begins 7.70 eV above that.", "The remaining notes are on the crystal's structure and ground state.", "The magnetic order is undecided, since the lowest states are too close to rank with confidence.", "The electrons with a U may settle in several states, and this is the lowest that a search found in this cell."]}, "run_times": {"this_property": ["Our DFT code, r²SCAN+U+rVV10 single point with density of states, 2 runs (18 atoms, 75 k-points, 500-point k-mesh for the density of states, spin-polarised): 1.7 min each on 16 vCPUs (Intel Xeon).", "Of these, the runs added for the analysis of the shells (methods run: r²SCAN+U+rVV10) used 27 vCPU-minutes.", "Of these, the runs added for the analysis of the band edges (methods run: r²SCAN+U+rVV10) used 27 vCPU-minutes.", "A calculation may also rest on runs that weren't added for it."]}}